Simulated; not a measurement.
{"series": "Responses to fields and strains: AlN with 4 X on cation sites and 4 La on cation sites, in a cell of 48 formula units, stress-free", "what_changes": "the element X", "about": "These values are gathered from the members' own records, and the series may have further members that aren't given here. A pair of members is compared in the methods that have both. The methods disagree on it if two put it in opposite orders, each by more than any stated margin, and it's otherwise too close to tell if one is within that margin. Signs are counted likewise. A percentage is null where the mean size is within the margin. Agreement between methods doesn't show that they're right.", "quantities": [{"quantity": "the wurtzite phase's static permittivity along c", "methods_and_checks": ["DFT, for one domain at 0 K, from structures that the learned potential PET-MAD proposed. Each functional has its own relaxations. Against measurements, the static permittivity of stress-free cells in r²SCAN+rVV10 had errors of −35 to +15% (9 values) in AlN and its alloys."], "members": [{"member": "B", "r²SCAN+rVV10": 11.51, "r²SCAN": 11.55, "PBEsol": 12.28, "LDA": 12.0, "HSE06": 11.3}, {"member": "In", "r²SCAN+rVV10": 11.47, "r²SCAN": 11.51, "PBEsol": 12.23, "LDA": 11.94, "HSE06": 11.26}, {"member": "Ga", "r²SCAN+rVV10": 11.28, "r²SCAN": 11.3, "PBEsol": 12.05, "LDA": 11.78, "HSE06": 11.08}], "agreement": {"margin": 0.05, "all methods": {"on_each_member's_sign": {"agree": 3, "disagree": 0}, "on_each_pair's_order": {"agree": 2, "disagree": 0, "too_close_to_tell": 1}}, "r²SCAN against r²SCAN+rVV10": {"on_each_member's_sign": {"agree": 3, "disagree": 0}, "on_each_pair's_order": {"agree": 2, "disagree": 0, "too_close_to_tell": 1}, "mean_difference": 0.0333, "mean_absolute_difference_as_percent_of_the_mean_size": 0.3, "mean_absolute_difference_in_changes_between_members_as_percent_of_their_mean_size": 8.7}, "PBEsol against r²SCAN+rVV10": {"on_each_member's_sign": {"agree": 3, "disagree": 0}, "on_each_pair's_order": {"agree": 2, "disagree": 0, "too_close_to_tell": 1}, "mean_difference": 0.767, "mean_absolute_difference_as_percent_of_the_mean_size": 6.7, "mean_absolute_difference_in_changes_between_members_as_percent_of_their_mean_size": 4.3}, "LDA against r²SCAN+rVV10": {"on_each_member's_sign": {"agree": 3, "disagree": 0}, "on_each_pair's_order": {"agree": 2, "disagree": 0, "too_close_to_tell": 1}, "mean_difference": 0.487, "mean_absolute_difference_as_percent_of_the_mean_size": 4.3, "mean_absolute_difference_in_changes_between_members_as_percent_of_their_mean_size": 13.0}, "HSE06 against r²SCAN+rVV10": {"on_each_member's_sign": {"agree": 3, "disagree": 0}, "on_each_pair's_order": {"agree": 2, "disagree": 0, "too_close_to_tell": 1}, "mean_difference": -0.207, "mean_absolute_difference_as_percent_of_the_mean_size": 1.8, "mean_absolute_difference_in_changes_between_members_as_percent_of_their_mean_size": 4.3}}}, {"quantity": "the wurtzite phase's e33, in C/m²", "methods_and_checks": ["DFT, for one domain at 0 K, from structures that the learned potential PET-MAD proposed. Each functional has its own relaxations. Against measurements, the constants e of stress-free cells in r²SCAN+rVV10 had errors of −13 to +24% (14 values) in AlN and its alloys."], "members": [{"member": "B", "r²SCAN+rVV10": 1.68, "r²SCAN": 1.65, "PBEsol": 1.75, "LDA": 1.8, "HSE06": 1.69}, {"member": "In", "r²SCAN+rVV10": 1.46, "r²SCAN": 1.41, "PBEsol": 1.53, "LDA": 1.6, "HSE06": 1.44}, {"member": "Ga", "r²SCAN+rVV10": 1.5, "r²SCAN": 1.44, "PBEsol": 1.58, "LDA": 1.65, "HSE06": 1.49}], "agreement": {"margin": 0.015, "all methods": {"on_each_member's_sign": {"agree": 3, "disagree": 0}, "on_each_pair's_order": {"agree": 3, "disagree": 0}}, "r²SCAN against r²SCAN+rVV10": {"on_each_member's_sign": {"agree": 3, "disagree": 0}, "on_each_pair's_order": {"agree": 3, "disagree": 0}, "mean_difference": -0.0467, "mean_absolute_difference_as_percent_of_the_mean_size": 3.0, "mean_absolute_difference_in_changes_between_members_as_percent_of_their_mean_size": 13.6}, "PBEsol against r²SCAN+rVV10": {"on_each_member's_sign": {"agree": 3, "disagree": 0}, "on_each_pair's_order": {"agree": 3, "disagree": 0}, "mean_difference": 0.0733, "mean_absolute_difference_as_percent_of_the_mean_size": 4.7, "mean_absolute_difference_in_changes_between_members_as_percent_of_their_mean_size": 4.5}, "LDA against r²SCAN+rVV10": {"on_each_member's_sign": {"agree": 3, "disagree": 0}, "on_each_pair's_order": {"agree": 3, "disagree": 0}, "mean_difference": 0.137, "mean_absolute_difference_as_percent_of_the_mean_size": 8.8, "mean_absolute_difference_in_changes_between_members_as_percent_of_their_mean_size": 13.6}, "HSE06 against r²SCAN+rVV10": {"on_each_member's_sign": {"agree": 3, "disagree": 0}, "on_each_pair's_order": {"agree": 3, "disagree": 0}, "mean_difference": -0.00667, "mean_absolute_difference_as_percent_of_the_mean_size": 0.9, "mean_absolute_difference_in_changes_between_members_as_percent_of_their_mean_size": 13.6}}}, {"quantity": "the wurtzite phase's d33 with its plane clamped, in pm/V", "methods_and_checks": ["DFT, for one domain at 0 K, from structures that the learned potential PET-MAD proposed. Each functional has its own relaxations. Against measurements, the constants d of stress-free cells in r²SCAN+rVV10 had errors of −22 to +28% (9 values) in AlN and its alloys."], "members": [{"member": "B", "r²SCAN+rVV10": 5.17, "r²SCAN": 5.11, "PBEsol": 5.76, "LDA": 5.67, "HSE06": 5.23}, {"member": "In", "r²SCAN+rVV10": 4.51, "r²SCAN": 4.36, "PBEsol": 5.1, "LDA": 5.09, "HSE06": 4.47}, {"member": "Ga", "r²SCAN+rVV10": 4.49, "r²SCAN": 4.34, "PBEsol": 5.11, "LDA": 5.1, "HSE06": 4.47}], "agreement": {"margin": 0.05, "all methods": {"on_each_member's_sign": {"agree": 3, "disagree": 0}, "on_each_pair's_order": {"agree": 2, "disagree": 0, "too_close_to_tell": 1}}, "r²SCAN against r²SCAN+rVV10": {"on_each_member's_sign": {"agree": 3, "disagree": 0}, "on_each_pair's_order": {"agree": 2, "disagree": 0, "too_close_to_tell": 1}, "mean_difference": -0.12, "mean_absolute_difference_as_percent_of_the_mean_size": 2.5, "mean_absolute_difference_in_changes_between_members_as_percent_of_their_mean_size": 13.2}, "PBEsol against r²SCAN+rVV10": {"on_each_member's_sign": {"agree": 3, "disagree": 0}, "on_each_pair's_order": {"agree": 2, "disagree": 0, "too_close_to_tell": 1}, "mean_difference": 0.6, "mean_absolute_difference_as_percent_of_the_mean_size": 12.7, "mean_absolute_difference_in_changes_between_members_as_percent_of_their_mean_size": 4.4}, "LDA against r²SCAN+rVV10": {"on_each_member's_sign": {"agree": 3, "disagree": 0}, "on_each_pair's_order": {"agree": 2, "disagree": 0, "too_close_to_tell": 1}, "mean_difference": 0.563, "mean_absolute_difference_as_percent_of_the_mean_size": 11.9, "mean_absolute_difference_in_changes_between_members_as_percent_of_their_mean_size": 16.2}, "HSE06 against r²SCAN+rVV10": {"on_each_member's_sign": {"agree": 3, "disagree": 0}, "on_each_pair's_order": {"agree": 2, "disagree": 0, "too_close_to_tell": 1}, "mean_difference": 0.0, "mean_absolute_difference_as_percent_of_the_mean_size": 0.8, "mean_absolute_difference_in_changes_between_members_as_percent_of_their_mean_size": 14.7}}}, {"quantity": "the wurtzite phase's thickness coupling kt², in %", "methods_and_checks": ["DFT, for one domain at 0 K, from structures that the learned potential PET-MAD proposed. Each functional has its own relaxations. Against measurements, the coupling of stress-free cells in r²SCAN+rVV10 had errors of −4 to +94% (7 values) in AlN and its alloys."], "members": [{"member": "B", "r²SCAN+rVV10": 7.9, "r²SCAN": 7.6, "PBEsol": 8.5, "LDA": 8.8, "HSE06": 8.1}, {"member": "In", "r²SCAN+rVV10": 6.1, "r²SCAN": 5.7, "PBEsol": 6.7, "LDA": 7.1, "HSE06": 6.1}, {"member": "Ga", "r²SCAN+rVV10": 6.3, "r²SCAN": 5.9, "PBEsol": 7.0, "LDA": 7.5, "HSE06": 6.3}], "agreement": {"margin": 0.15, "all methods": {"on_each_member's_sign": {"agree": 3, "disagree": 0}, "on_each_pair's_order": {"agree": 3, "disagree": 0}}, "r²SCAN against r²SCAN+rVV10": {"on_each_member's_sign": {"agree": 3, "disagree": 0}, "on_each_pair's_order": {"agree": 3, "disagree": 0}, "mean_difference": -0.367, "mean_absolute_difference_as_percent_of_the_mean_size": 5.4, "mean_absolute_difference_in_changes_between_members_as_percent_of_their_mean_size": 5.6}, "PBEsol against r²SCAN+rVV10": {"on_each_member's_sign": {"agree": 3, "disagree": 0}, "on_each_pair's_order": {"agree": 3, "disagree": 0}, "mean_difference": 0.633, "mean_absolute_difference_as_percent_of_the_mean_size": 9.4, "mean_absolute_difference_in_changes_between_members_as_percent_of_their_mean_size": 5.6}, "LDA against r²SCAN+rVV10": {"on_each_member's_sign": {"agree": 3, "disagree": 0}, "on_each_pair's_order": {"agree": 3, "disagree": 0}, "mean_difference": 1.03, "mean_absolute_difference_as_percent_of_the_mean_size": 15.3, "mean_absolute_difference_in_changes_between_members_as_percent_of_their_mean_size": 16.7}, "HSE06 against r²SCAN+rVV10": {"on_each_member's_sign": {"agree": 3, "disagree": 0}, "on_each_pair's_order": {"agree": 3, "disagree": 0}, "mean_difference": 0.0667, "mean_absolute_difference_as_percent_of_the_mean_size": 1.0, "mean_absolute_difference_in_changes_between_members_as_percent_of_their_mean_size": 11.1}}}, {"quantity": "the wurtzite phase's C33, in GPa", "methods_and_checks": ["DFT, for one domain at 0 K, from structures that the learned potential PET-MAD proposed. Each functional has its own relaxations. Against measurements, the stiffness of stress-free cells in r²SCAN+rVV10 had errors of −16 to +14% (19 values) in AlN and its alloys."], "members": [{"member": "B", "r²SCAN+rVV10": 325.0, "r²SCAN": 322.0, "PBEsol": 303.0, "LDA": 318.0, "HSE06": 323.0}, {"member": "In", "r²SCAN+rVV10": 324.0, "r²SCAN": 323.0, "PBEsol": 300.0, "LDA": 315.0, "HSE06": 323.0}, {"member": "Ga", "r²SCAN+rVV10": 334.0, "r²SCAN": 333.0, "PBEsol": 309.0, "LDA": 324.0, "HSE06": 333.0}], "agreement": {"margin": 1.5, "all methods": {"on_each_member's_sign": {"agree": 3, "disagree": 0}, "on_each_pair's_order": {"agree": 2, "disagree": 0, "too_close_to_tell": 1}}, "r²SCAN against r²SCAN+rVV10": {"on_each_member's_sign": {"agree": 3, "disagree": 0}, "on_each_pair's_order": {"agree": 2, "disagree": 0, "too_close_to_tell": 1}, "mean_difference": -1.67, "mean_absolute_difference_as_percent_of_the_mean_size": 0.5, "mean_absolute_difference_in_changes_between_members_as_percent_of_their_mean_size": 20.0}, "PBEsol against r²SCAN+rVV10": {"on_each_member's_sign": {"agree": 3, "disagree": 0}, "on_each_pair's_order": {"agree": 2, "disagree": 0, "too_close_to_tell": 1}, "mean_difference": -23.7, "mean_absolute_difference_as_percent_of_the_mean_size": 7.2, "mean_absolute_difference_in_changes_between_members_as_percent_of_their_mean_size": 30.0}, "LDA against r²SCAN+rVV10": {"on_each_member's_sign": {"agree": 3, "disagree": 0}, "on_each_pair's_order": {"agree": 2, "disagree": 0, "too_close_to_tell": 1}, "mean_difference": -8.67, "mean_absolute_difference_as_percent_of_the_mean_size": 2.6, "mean_absolute_difference_in_changes_between_members_as_percent_of_their_mean_size": 30.0}, "HSE06 against r²SCAN+rVV10": {"on_each_member's_sign": {"agree": 3, "disagree": 0}, "on_each_pair's_order": {"agree": 2, "disagree": 0, "too_close_to_tell": 1}, "mean_difference": -1.33, "mean_absolute_difference_as_percent_of_the_mean_size": 0.4, "mean_absolute_difference_in_changes_between_members_as_percent_of_their_mean_size": 10.0}}}]}